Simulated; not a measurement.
{"formula": "SiP2", "space_group": "Pa-3", "property": "plasma frequency and Fermi velocity", "method": {"name": "r²SCAN", "program": "The DFT code and BoltzTraP2 26.3.1", "known_error": "In our tests on 28 metals, its plasma frequencies missed the measured ones by 13% in the median and were mostly too high, most of all in the magnets Fe and FeSn, at 1.7 and 2.6 times the measured."}, "notes": ["BoltzTraP2 interpolated the bands from 195 irreducible k-points. The sums over the Fermi surface are at 300 K, without spin–orbit coupling. The plasma frequency is Drude's, unscreened. All electrons are taken to have one mean free path λ, which isn't calculated. Correlations that make electrons heavier are left out.", "The remaining notes are on the crystal's structure and ground state.", "A real form can lie above another if it is made at high pressure or temperature. DFT can also misrank two forms, as r²SCAN puts rutile above anatase, and hcp Co above bcc."], "caution": "The crystal's structure or ground state is in some doubt; see the notes after the results.", "values": {"plasma_frequency_eV": 2.81, "rms_fermi_velocity_1e5_m_per_s": 6.24, "resistivity_times_mean_free_path_1e-16_ohm_m2": 39.9}, "structure": {"cell": {"a": 5.725}, "sites": [["Si", "4a", 0, 0, 0], ["P", "8c", 0.3914, 0.3914, 0.3914]], "relaxed_in": "r²SCAN", "starting_structure": "a measured one from the Crystallography Open Database"}, "ground_state": {"method": "r²SCAN", "program": "dft", "energy_above_hull_meV_per_atom": 14, "magnetic_order": "none"}, "notes_on_the_results": {"notes": ["The remaining notes are on the crystal's structure and ground state.", "The crystal lies 14 meV per atom above another structure of this formula, one from the Materials Project in space group Pbam, whose strongest bonds, judged by their lengths, form layers."]}, "run_times": {"this_property": ["r²SCAN single point with band energies, 2 runs (12 atoms, 250 k-points): 9 s (bands at 35 k-points) and 11 s (bands at 69 k-points) on 4 vCPUs (Intel Xeon).", "r²SCAN single point with band energies, 3 runs (12 atoms, 250 k-points): from 8 s (bands at 195 k-points) to 11 s (bands at 320 k-points) on 16 vCPUs (AMD EPYC), summing to 29 s.", "BoltzTraP2, band interpolation and Boltzmann transport, 3 runs (12 atoms, 6 bands): from 9 s (35 irreducible k-points) to 11 s (195 irreducible k-points) on 4 vCPUs (AMD EPYC), summing to 30 s.", "Together these used 11 vCPU-minutes."]}}